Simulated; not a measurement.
{"formula": "Ca8CuZn2", "space_group": "C2/m", "property": "electric field gradients and quadrupole couplings", "method": {"name": "r²SCAN", "program": "dft", "known_error": "These runs use the DFT code's usual PAW data, as the ground state did."}, "notes": ["The gradients are for atoms at rest. Vzz is the tensor's principal value of largest size. A coupling is the size of eQVzz/h, for the isotope's tabulated quadrupole moment Q (Stone, IAEA, INDC(NDS)-0833, 2021). A site's number counts its element's sites in the structure's order.", "The gradients are those of the magnetic state, whose order, uneven filling of the orbitals or slight distortion can give a site a gradient or an asymmetry that the structure's symmetry forbids. Where it makes a site's atoms differ, the largest is given. An NQR line leaves out the hyperfine field of that order, which would split it."], "caution": "Some of these results are doubtful; see the notes after them.", "structure": {"cell": {"a": 18.809, "b": 5.283, "c": 7.266, "beta": 106.65}, "sites": [["Ca", "4i", 0.0933, 0, 0.4399], ["Ca", "4i", 0.1638, 0, 0.9674], ["Ca", "4i", 0.2928, 0, 0.6832], ["Ca", "4i", 0.468, 0, 0.2053], ["Cu", "2a", 0, 0, 0], ["Zn", "4i", 0.3148, 0, 0.2837]], "relaxed_in": "r²SCAN", "starting_structure": "a calculated one from the Alexandria database"}, "values": {"sites": {"Ca1": {"Vzz_1e21_V_per_m2": -1.43, "asymmetry": 0.58, "isotope": "43Ca", "quadrupole_coupling_size_MHz": 1.41, "highest_NQR_line_MHz": 0.291}, "Ca2": {"Vzz_1e21_V_per_m2": -0.64, "asymmetry": 0.18, "isotope": "43Ca", "quadrupole_coupling_size_MHz": 0.635, "highest_NQR_line_MHz": 0.136}, "Ca3": {"Vzz_1e21_V_per_m2": 0.15, "asymmetry": 0.22, "isotope": "43Ca", "quadrupole_coupling_size_MHz": 0.143, "highest_NQR_line_MHz": 0.031}, "Ca4": {"Vzz_1e21_V_per_m2": 0.9, "asymmetry": 0.49, "isotope": "43Ca", "quadrupole_coupling_size_MHz": 0.886, "highest_NQR_line_MHz": 0.185}, "Cu": {"Vzz_1e21_V_per_m2": 1.08, "asymmetry": 0.59, "Vzz_axis": "along b", "isotope": "63Cu", "quadrupole_coupling_size_MHz": 5.74, "highest_NQR_line_MHz": 3.03}, "Zn": {"Vzz_1e21_V_per_m2": -2.5, "asymmetry": 0.31, "isotope": "67Zn", "quadrupole_coupling_size_MHz": 7.37, "highest_NQR_line_MHz": 2.17}}}, "ground_state": {"method": "r²SCAN", "program": "dft", "energy_above_hull_meV_per_atom": 53, "magnetic_order": "antiferromagnetic"}, "notes_on_the_results": {"notes": ["By Löwdin's projections in the DFT code, Cu's d orbitals hold 9.78 electrons, and dxy + dx²−y² − (dxz + dyz)/2 − dz² is 0.00, with z along the axis of Vzz. These counts move charge from anions to cations, so they compare only between sites with like neighbours, and to about 0.03 electron. A positive imbalance makes Vzz more positive, but uneven p orbitals, which aren't counted, often outweigh it.", "At Ca1, Ca2, Ca3, Ca4 and Zn, a coarser mesh of k-points may change the gradient by up to a quarter, or by 0.04 × 10²¹ V/m² where it is small.", "The remaining notes are on the crystal's structure and ground state.", "Only some starts reach its moments, and DFT often gives such a metal moments that the real one lacks, so this one's may not be real."]}, "run_times": {"this_property": ["r²SCAN single point with electric field gradients (22 atoms, 288 k-points, spin-polarised): 6.8 min on 16 vCPUs (Intel Xeon).", "r²SCAN single point with electric field gradients on a coarser k-mesh as a check (22 atoms, 144 k-points, spin-polarised): 3.3 min on 16 vCPUs (Intel Xeon).", "r²SCAN single point, 2 runs (22 atoms, 144 k-points, spin-polarised): 2.8 to 6.8 min each on 16 vCPUs (AMD EPYC).", "Together these used 5.2 vCPU-hours."]}}